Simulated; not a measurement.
{"formula": "ScMnPt6", "space_group": "P4/mmm", "property": "plasma frequency and Fermi velocity", "method": {"name": "r²SCAN", "program": "The DFT code and BoltzTraP2 26.3.1", "known_error": "In our tests on 28 metals, its plasma frequencies missed the measured ones by 13% in the median and were mostly too high, most of all in the magnets Fe and FeSn, at 1.7 and 2.6 times the measured."}, "notes": ["BoltzTraP2 interpolated the bands from 405 irreducible k-points. The sums over the Fermi surface are at 300 K, without spin–orbit coupling. The plasma frequency is Drude's, unscreened. All electrons are taken to have one mean free path λ, which isn't calculated. Correlations that make electrons heavier are left out.", "These are the figures of the magnetic order that is given, and can change much with that order.", "The remaining notes are on the crystal's structure and ground state.", "r²SCAN can give a metal moments that are too large, or that the real one lacks, and can choose the wrong order."], "values": {"plasma_frequency_eV": 5.08, "rms_fermi_velocity_1e5_m_per_s": 4.35, "resistivity_times_mean_free_path_1e-16_ohm_m2": 9.21, "lowest_plasma_frequency_eV": 4.65, "highest_plasma_frequency_eV": 5.28, "resistivity_times_mean_free_path_along_best_axis_1e-16_ohm_m2": 8.78, "resistivity_times_mean_free_path_along_worst_axis_1e-16_ohm_m2": 10.2, "spin_polarisation_of_current_percent": 9}, "structure": {"cell": {"a": 3.942, "c": 7.91}, "sites": [["Sc", "1a", 0, 0, 0], ["Mn", "1b", 0, 0, 0.5], ["Pt", "1c", 0.5, 0.5, 0], ["Pt", "1d", 0.5, 0.5, 0.5], ["Pt", "4i", 0, 0.5, 0.2541]], "relaxed_in": "r²SCAN", "starting_structure": "a calculated one from the Alexandria database"}, "ground_state": {"method": "r²SCAN", "program": "dft", "energy_above_hull_meV_per_atom": 7, "magnetic_order": "ferromagnetic"}, "notes_on_the_results": {"notes": ["The plasma frequency is 5.28 eV in the ab plane and 4.65 along c, with a root mean square of 5.08.", "The resistivity times λ is 8.78 × 10⁻¹⁶ Ω m² in the ab plane and 10.2 along c, with a harmonic mean of 9.21.", "The mean plasma frequency is 3.75 eV for the majority spin and 3.43 eV for the minority spin, which add in squares. In these sums the two spins have 0.46 and 0.34 states per eV and atom, with root-mean-square velocities of 4.24 and 4.50 × 10⁵ m/s. With one relaxation time, the current's spin polarisation is 9%, in favour of the majority spin."]}, "run_times": {"this_property": ["r²SCAN single point with band energies, 5 runs (8 atoms, 800 k-points, spin-polarised): from 17 s (bands at 320 k-points) to 27 s (bands at 405 k-points) on 16 vCPUs (AMD EPYC), summing to 1.9 min.", "BoltzTraP2, band interpolation and Boltzmann transport, 3 runs (8 atoms): from 15 s (16 bands, 405 irreducible k-points) to 18 s (13 bands, 168 irreducible k-points) on 4 vCPUs (AMD EPYC), summing to 50 s.", "Together these used 34 vCPU-minutes."]}}